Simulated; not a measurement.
{"series": "On the (110) face of a rutile dioxide, a metal atom takes 1 HCOO", "what_changes": "the compound", "about": "These values are gathered from the members' own records, and the series may have further members that aren't given here. A pair of members is compared in the methods that have both. The methods disagree on it if two put it in opposite orders, each by more than any stated margin, and it's otherwise too close to tell if one is within that margin. Signs are counted likewise. A percentage is null where the mean size is within the margin. Agreement between methods doesn't show that they're right.", "quantities": [{"quantity": "the energy to take up the last ligand from its acid, in eV", "methods_and_checks": ["A model of a step in thermal atomic layer etching. Materials and reagents are varied systematically, so this pair needn't be a known or workable etch. Each value is the energy of its equation's right side less the left, so a large positive one is a very unfavourable step. What isn't in square brackets is a gas. Each gas is the one written molecule, though some would condense or form dimers, as those of Al and Ga do strongly. Plane-wave PAW DFT, with no zero-point terms. Learned potentials proposed the structures, r²SCAN+rVV10 converged them, and any other method is a single point on those. RPBE has no dispersion term, so can put a state that dispersion binds, as it does a large adsorbed molecule, far too high. This sort missed our check against whether acetylacetone etches oxide powders continuously, a little or not at all, which tests only an order. Over 9 cases, the energy of an atom's whole removal from one flat face in r²SCAN+rVV10 put 7 of 20 like pairs (35%) in the measured order, where the mark was 75% and chance gives 50%. So these energies alone don't tell which oxides an acid etches. No other acid was tested. Split afterwards, 4 of 6 pairs of one valence were right, but only 3 of the other 14. The likely reason is that these energies lack the entropy of the gas that is used up, and so favour a metal that takes more ligands. With two or more ligands on the atom, one search alone can miss a far lower form. "], "members": [{"member": "GeO₂", "note": "[surface] + HCOOH → [Ge with 1 HCOO, 1 H]. Its own record lists a doubt.", "r²SCAN+rVV10": -2.57, "HSE06-D3(BJ)": -2.42, "rev-vdW-DF2": -2.1, "RPBE": -1.04, "ωB97M-V": -2.61}, {"member": "SnO₂", "note": "[surface] + HCOOH → [Sn with 1 HCOO, 1 H]. Its own record lists a doubt.", "r²SCAN+rVV10": -3.09, "HSE06-D3(BJ)": -2.96, "rev-vdW-DF2": -2.56, "RPBE": -1.67, "ωB97M-V": -3.19}, {"member": "TiO₂", "note": "[surface] + HCOOH → [Ti with 1 HCOO, 1 H]. Its own record lists a doubt.", "r²SCAN+rVV10": -2.21, "HSE06-D3(BJ)": -2.14, "rev-vdW-DF2": -1.87, "RPBE": -0.8, "ωB97M-V": -2.24}], "agreement": {"margin": 0.03, "all methods but RPBE": {"on_each_member's_sign": {"agree": 3, "disagree": 0}, "on_each_pair's_order": {"agree": 3, "disagree": 0}}, "all methods": {"on_each_member's_sign": {"agree": 3, "disagree": 0}, "on_each_pair's_order": {"agree": 3, "disagree": 0}}, "HSE06-D3(BJ) against r²SCAN+rVV10": {"on_each_member's_sign": {"agree": 3, "disagree": 0}, "on_each_pair's_order": {"agree": 3, "disagree": 0}, "mean_difference": 0.117, "mean_absolute_difference_as_percent_of_the_mean_size": 4.4, "mean_absolute_difference_in_changes_between_members_as_percent_of_their_mean_size": 9.1}, "rev-vdW-DF2 against r²SCAN+rVV10": {"on_each_member's_sign": {"agree": 3, "disagree": 0}, "on_each_pair's_order": {"agree": 3, "disagree": 0}, "mean_difference": 0.447, "mean_absolute_difference_as_percent_of_the_mean_size": 17.0, "mean_absolute_difference_in_changes_between_members_as_percent_of_their_mean_size": 21.6}, "ωB97M-V against r²SCAN+rVV10": {"on_each_member's_sign": {"agree": 3, "disagree": 0}, "on_each_pair's_order": {"agree": 3, "disagree": 0}, "mean_difference": -0.0567, "mean_absolute_difference_as_percent_of_the_mean_size": 2.2, "mean_absolute_difference_in_changes_between_members_as_percent_of_their_mean_size": 8.0}, "RPBE against r²SCAN+rVV10": {"on_each_member's_sign": {"agree": 3, "disagree": 0}, "on_each_pair's_order": {"agree": 3, "disagree": 0}, "mean_difference": 1.45, "mean_absolute_difference_as_percent_of_the_mean_size": 55.4, "mean_absolute_difference_in_changes_between_members_as_percent_of_their_mean_size": 13.6}}}]}